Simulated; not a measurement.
{"formula": "RbAc2PaS6", "space_group": "R3", "property": "electric field gradients and quadrupole couplings", "method": {"name": "r²SCAN+rVV10", "program": "dft", "known_error": "In our tests on 74 crystals, 83 quadrupole couplings of various elements lay typically 10% from the measured ones, and within 25% four times in five, though small ones can be far off."}, "notes": ["The gradients are for atoms at rest. Vzz is the tensor's principal value of largest size. A coupling is the size of eQVzz/h, for the isotope's tabulated quadrupole moment Q (Stone, IAEA, INDC(NDS)-0833, 2021). A site's number counts its element's sites in the structure's order. The gradients are calculated with harder PAW data than usual, which can change the gradients at elements other than Pa by about a tenth.", "Spin–orbit coupling is left out, which can move the gradients at and beside Pa. In our tests it moved some heavy elements' by next to nothing, and Bi's in Bi₂Se₃ by over half.", "The remaining notes are on the crystal's structure and ground state.", "Few compounds of Pa have been made, so a missing competing phase is likelier than usual.", "The gap in r²SCAN+rVV10 is typically 20 to 30% too narrow, by our tests.", "With spin–orbit coupling a gap in r²SCAN+rVV10 is usually too narrow, so it needn't be nearer the real one than the gap without."], "caution": "Some of these results are doubtful; see the notes after them.", "values": {"sites": {"Rb": {"Vzz_1e21_V_per_m2": 4.08, "asymmetry": 0.0, "isotope": "87Rb", "quadrupole_coupling_size_MHz": 13.2, "highest_NQR_line_MHz": 6.59}, "Ac1": {"Vzz_1e21_V_per_m2": 8.84, "asymmetry": 0.0}, "Ac2": {"Vzz_1e21_V_per_m2": 3.81, "asymmetry": 0.0}, "Pa": {"Vzz_1e21_V_per_m2": -4.21, "asymmetry": 0.0, "Vzz_axis": "along c"}, "S1": {"Vzz_1e21_V_per_m2": 1.0, "asymmetry": 0.71, "isotope": "33S", "quadrupole_coupling_size_MHz": 1.68, "highest_NQR_line_MHz": 0.91}, "S2": {"Vzz_1e21_V_per_m2": 1.25, "asymmetry": 0.92, "isotope": "33S", "quadrupole_coupling_size_MHz": 2.09, "highest_NQR_line_MHz": 1.19}}}, "structure": {"cell": {"a": 7.492, "c": 19.459}, "sites": [["Rb", "3a", 0, 0, 0], ["Ac", "3a", 0, 0, 0.2158], ["Ac", "3a", 0, 0, 0.7349], ["Pa", "3a", 0, 0, 0.5305], ["S", "9b", 0.041, 0.3481, 0.1269], ["S", "9b", 0.0914, 0.7119, 0.2861]], "relaxed_in": "r²SCAN+rVV10", "starting_structure": "a calculated one from the Alexandria database"}, "ground_state": {"method": "r²SCAN+rVV10", "program": "dft", "energy_above_hull_meV_per_atom": 84, "magnetic_order": "none"}, "notes_on_the_results": {"notes": ["Where the asymmetry is near 1, Vzz's sign and axis say little."]}, "run_times": {"this_property": ["r²SCAN+rVV10 single point with electric field gradients (10 atoms, 5×5×5 k-mesh, 800 eV cutoff): 39 s on 16 vCPUs (Intel Xeon)."]}}